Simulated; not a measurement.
{"formula": "MgAlB4", "space_group": "Pbam", "property": "plasma frequency and Fermi velocity", "method": {"name": "r²SCAN", "program": "The DFT code and BoltzTraP2 26.3.1", "known_error": "In our tests on 28 metals, its plasma frequencies missed the measured ones by 13% in the median and were mostly too high, most of all in the magnets Fe and FeSn, at 1.7 and 2.6 times the measured."}, "notes": ["BoltzTraP2 interpolated the bands from 420 irreducible k-points. The sums over the Fermi surface are at 300 K, without spin–orbit coupling. The plasma frequency is Drude's, unscreened. All electrons are taken to have one mean free path λ, which isn't calculated. Correlations that make electrons heavier are left out."], "caution": "The crystal's structure or ground state is in some doubt; see the notes after the results.", "structure": {"cell": {"a": 5.884, "b": 11.311, "c": 3.353}, "sites": [["Mg", "4g", 0.128, 0.1507, 0], ["Al", "4g", 0.1414, 0.4092, 0], ["B", "4h", 0.0179, 0.6961, 0.5], ["B", "4h", 0.1156, 0.5501, 0.5], ["B", "4h", 0.1321, 0.9708, 0.5], ["B", "4h", 0.2018, 0.8137, 0.5]], "relaxed_in": "r²SCAN", "starting_structure": "a calculated one from the Open Quantum Materials Database"}, "values": {"plasma_frequency_eV": 5.14, "rms_fermi_velocity_1e5_m_per_s": 10.7, "resistivity_times_mean_free_path_1e-16_ohm_m2": 20.4, "lowest_plasma_frequency_eV": 3.16, "highest_plasma_frequency_eV": 7.57, "resistivity_times_mean_free_path_along_best_axis_1e-16_ohm_m2": 9.65, "resistivity_times_mean_free_path_along_worst_axis_1e-16_ohm_m2": 48.2}, "ground_state": {"method": "r²SCAN", "program": "dft", "energy_above_hull_meV_per_atom": 44, "magnetic_order": "none"}, "notes_on_the_results": {"notes": ["The plasma frequency is 7.57 eV along c, 3.45 along a and 3.16 along b, with a root mean square of 5.14. On their own k-mesh, these sums have 0.082 states per eV and atom at the Fermi level.", "The resistivity times λ is 9.65 × 10⁻¹⁶ Ω m² along c, 43.6 along a and 48.2 along b, with a harmonic mean of 20.4.", "The remaining notes are on the crystal's structure and ground state.", "The crystal lies 44 meV per atom above another structure of this formula, one from the Materials Project in space group P6/mmm."]}, "run_times": {"this_property": ["r²SCAN single point with band energies, 5 runs (24 atoms, 216 k-points): from 7 s (bands at 320 k-points) to 14 s (bands at 420 k-points) on 16 vCPUs, summing to 55 s.", "BoltzTraP2, band interpolation and Boltzmann transport, 3 runs (24 atoms): from 6 s (8 bands, 70 irreducible k-points) to 7 s (9 bands, 420 irreducible k-points) on 4 vCPUs (Intel Xeon), summing to 20 s.", "Together these used 16 vCPU-minutes."]}}